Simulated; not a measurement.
{"formula": "SrMgH4", "space_group": "Cmc2_1", "property": "Bader charges", "method": {"name": "r²SCAN, with Bader's analysis of the density", "program": "our DFT code", "known_error": "In our tests on over 100 crystals, our DFT code's and VASP's mean charges of an element differed by 0.01 e in the median, and by about 0.3 e at most, in perchlorates, where our DFT code's match a calculation with all the electrons."}, "notes": ["A Bader charge is not an oxidation state: in a salt it's usually smaller, and in an alloy it also counts how the atoms share the space.", "Our own script averages the atoms' charges, and gives any maximum of the density on a bond between two like atoms of a non-metal or metalloid to those atoms.", "The remaining notes are on the crystal's structure and ground state.", "The gap in r²SCAN is typically 20 to 30% too narrow, by our tests."], "caution": "The crystal's structure or ground state is in some doubt; see the notes after the results.", "values": {"mean_charges_e": {"Sr": 1.53, "Mg": 1.66, "H": -0.8}, "mean_basin_volumes_Å3": {"Sr": 18.8, "Mg": 5.8, "H": 12.4}}, "structure": {"cell": {"a": 3.956, "b": 13.513, "c": 5.562}, "sites": [["Sr", "4a", 0, 0.1515, 0], ["Mg", "4a", 0, 0.4153, 0.0444], ["H", "4a", 0, 0.0752, 0.5733], ["H", "4a", 0, 0.3, 0.2464], ["H", "4a", 0, 0.3338, 0.7682], ["H", "4a", 0, 0.4616, 0.3858]], "relaxed_in": "r²SCAN", "starting_structure": "a calculated one from the Materials Project"}, "ground_state": {"method": "r²SCAN", "program": "our DFT code", "energy_above_hull_meV_per_atom": 0, "magnetic_order": "none"}, "notes_on_the_results": {"notes": ["The remaining notes are on the crystal's structure and ground state.", "Learned potentials relaxed some other structures of this formula and put them higher, and DFT didn't calculate them, so one may still be lower."]}, "run_times": {"this_property": ["Our DFT code, r²SCAN single point with Bader charges (12 atoms, 320 k-points): 10 s on 4 vCPUs (AMD EPYC)."]}}